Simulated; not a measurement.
{"formula": "Zn2SnO4", "space_group": "P4_122", "property": "a dopant's or impurity's charge states, levels and formation energy", "of": {"defect": "Mn on Zn's site", "site": ["Zn", "4a", 0, 0.225, 0]}, "series": ["Guests on Zn's site in Zn2SnO4 (P4_122)", "Mn on Zn's site in different crystals"], "results": {"r²SCAN": {"method": {"name": "r²SCAN supercell at one k-point, searched from several starting structures in PBEsol, corrected for its size, and set against HSE06's band edges", "program": "VASP 6.6.1 for the supercells and the alignment of the band edges, and our DFT code for the host's permittivities, gap in HSE06 and competing phases, with our own scripts for the search, the relaxations and the size correction", "known_error": "As it's run here, against 45 measured levels of 3d metals on a site (19 in Si or Ge), this method was 0.21 eV off on average, or 17% of the gap (101% at worst), and mostly too high, where guessing mid-gap is 24% off. Any that it didn't find in the gap (8) count as at its edge. That missed our pass mark, since it often mistook the change from one guest to another. As it's run here, 30 levels of 3d metals were 0.19 eV from measured ones on average, or 22% of their mean depth, and mostly too high. Any that it didn't find in the gap (1) count as at its edge. The tests of the method as it's run here weren't blind: the calculation, and our rules for which values count, were refined after results on those cases had been seen, though nothing was fitted to them. With earlier builds and no larger supercell, a blind test passed our mark on 28 levels of Ti to Cu, nearly all in tetrahedral semiconductors, whose depths were 0.18 eV from measured ones on average (21% of the mean depth), though both in gaps of over 3.5 eV were 0.8 eV too high. Formation energies were checked only for 8 interstitial 3d metals in Si, and were 0.43 eV (16%) from measured ones on average, and mostly too low.", "formation_energies": "They are VASP's, and aren't shifted to our DFT code's, since no repeat in that code gave one. Only one of the host's elements is set by our DFT code's formation energy of the host. VASP's PAW files here are lighter, and on 247 binary compounds such files' formation energies differed from our DFT code's by 2% on average, but by up to 0.6 eV an ion in oxides."}, "values": {"stable_charges": null, "transition_levels": null, "formation_energy_with_fermi_level_at_valence_band_top_eV": null, "formation_energy_with_fermi_level_in_mid_gap_eV": null}}, "HSE06": {"method": {"name": "HSE06 supercell at one k-point, with the atoms relaxed from where r²SCAN left them after a search in PBEsol, and also from where the other hybrid did, and corrected for its size", "program": "Our DFT code, after the semilocal runs in VASP 6.6.1, with our own scripts for the search, the relaxations and the size correction", "known_error": "As it's run here, against 45 measured levels of 3d metals on a site (19 in Si or Ge), this method was 0.18 eV off on average, or 16% of the gap (101% at worst), where guessing mid-gap is 24% off. Any that it didn't find in the gap (7) count as at its edge. That missed our pass mark, since it often mistook the change from one guest to another. As it's run here, 30 levels of 3d metals were 0.18 eV from measured ones on average, or 21% of their mean depth. Any that it didn't find in the gap (5) count as at its edge. The tests of the method as it's run here weren't blind: the calculation, and our rules for which values count, were refined after results on those cases had been seen, though nothing was fitted to them."}, "values": {"stable_charges": null, "transition_levels": null}}, "DD-RSH-CAM": {"method": {"name": "DD-RSH-CAM supercell at one k-point, with the atoms relaxed from where r²SCAN left them after a search in PBEsol, and corrected for its size", "program": "Our DFT code, after the semilocal runs in VASP 6.6.1, with our own scripts for the search, the relaxations and the size correction", "known_error": "As it's run here, against 42 measured levels of 3d metals on a site (19 in Si or Ge), this method was 0.23 eV off on average, or 19% of the gap (89% at worst), where guessing mid-gap is 24% off. Any that it didn't find in the gap (7) count as at its edge. That missed our pass mark, since it often mistook the change from one guest to another. It gave no value for 3 more. As it's run here, 27 levels of 3d metals were 0.44 eV from measured ones on average, or 51% of their mean depth. We count that as a miss. Any that it didn't find in the gap (7) count as at its edge. It gave no value for 3 more, which may be the harder ones. The tests of the method as it's run here weren't blind: the calculation, and our rules for which values count, were refined after results on those cases had been seen, though nothing was fitted to them."}, "values": {"stable_charges": null, "transition_levels": null}}}, "agreement": "No functional gave this defect settled charges or levels, so there are none to compare. At a charge of +3 their spins differ, with a net moment of 0 μB in r²SCAN, 2 μB in HSE06 and 4 μB in DD-RSH-CAM. At a charge of +1 their spins differ, with a net moment of 2 μB in r²SCAN, 4 μB in HSE06 and 4 μB in DD-RSH-CAM.", "explaining_quantities": {"about": "These are for the first supercell, and the charges that came out stable, except those whose energy is only an estimate. Each functional relaxes from the last one's structure, and stops once it's predicted to gain under 8 meV more (16 in r²SCAN, after its first step), so distances may be a few hundredths of an Å off its own minimum, or still the last one's. One k-point can split bonds that should be equal, by as much as 6% for a soft centre in a narrow gap, and so a splitting of that size doesn't show a real distortion. A guest's move off its site may be false too. Orbitals are Kohn–Sham ones at the supercell's one k-point, which misses the band edges, and count from that functional's own valence-band top with no correction for the cell's charge, so they aren't transition levels. The nearest atoms needn't all be bonded.", "host_band_edges_on_r²SCAN's_structure_with_the_mean_potentials_aligned": {"r²SCAN": {"valence_band_top_eV": 0.0, "conduction_band_bottom_eV": 2.01}, "HSE06": {"valence_band_top_eV": -0.96, "conduction_band_bottom_eV": 2.31}}, "r²SCAN": {"moments_and_shares": "within VASP's atomic spheres", "nearest_atoms_of_the_replaced_atom_Å": {"O": [2.05, 2.05, 2.11, 2.11, 2.22, 2.22]}, "by_charge": {"+2": {"is_settled": false, "nearest_atoms_Å": {"O": [1.9, 1.9, 1.93, 1.93, 1.98, 1.98]}, "guest_off_its_site_Å": 0.11, "largest_move_of_a_host_atom_Å": 0.22, "the_cell's_moment_μB": 3, "moment_on_the_guest_μB": 2.9, "highest_filled_orbital": {"eV": -0.06, "percent_on_the_guest": 0}, "lowest_empty_orbital": {"eV": 1.77, "percent_on_the_guest": 61}}, "+1": {"is_settled": false, "nearest_atoms_Å": {"O": [1.97, 1.97, 1.97, 1.97, 2.04, 2.04]}, "guest_off_its_site_Å": 0.1, "largest_move_of_a_host_atom_Å": 0.15, "the_cell's_moment_μB": 2, "moment_on_the_guest_μB": 1.93, "highest_filled_orbital": {"eV": 1.95, "percent_on_the_guest": 89}, "lowest_empty_orbital": {"eV": 2.67, "percent_on_the_guest": 1}}}}, "HSE06": {"moments_and_shares": "Hirshfeld's and Voronoi's, in our DFT code", "nearest_atoms_of_the_replaced_atom_Å": {"O": [2.05, 2.05, 2.11, 2.11, 2.22, 2.22]}, "by_charge": {"+3": {"is_settled": false, "nearest_atoms_Å": {"O": [1.89, 1.89, 1.92, 1.92, 1.96, 1.97]}, "guest_off_its_site_Å": 0.09, "largest_move_of_a_host_atom_Å": 0.23, "the_cell's_moment_μB": 2, "moment_on_the_guest_μB": 2.91, "highest_filled_orbital": {"eV": 0.06, "percent_on_the_guest": 0}, "lowest_empty_orbital": {"eV": 0.73, "percent_on_the_guest": 0}}, "+2": {"is_settled": false, "nearest_atoms_Å": {"O": [1.89, 1.89, 1.92, 1.92, 1.96, 1.96]}, "guest_off_its_site_Å": 0.09, "largest_move_of_a_host_atom_Å": 0.23, "the_cell's_moment_μB": 3, "moment_on_the_guest_μB": 2.91, "highest_filled_orbital": {"eV": -0.04, "percent_on_the_guest": 0}, "lowest_empty_orbital": {"eV": 3.24, "percent_on_the_guest": 53}}, "+1": {"is_settled": false, "nearest_atoms_Å": {"O": [1.92, 1.92, 2.04, 2.04, 2.13, 2.13]}, "guest_off_its_site_Å": 0.08, "largest_move_of_a_host_atom_Å": 0.19, "the_cell's_moment_μB": 4, "moment_on_the_guest_μB": 3.68, "highest_filled_orbital": {"eV": 0.79, "percent_on_the_guest": 38}, "lowest_empty_orbital": {"eV": 3.73, "percent_on_the_guest": 58}}}}, "DD-RSH-CAM": {"moments_and_shares": "Hirshfeld's and Voronoi's, in our DFT code", "nearest_atoms_of_the_replaced_atom_Å": {"O": [2.05, 2.05, 2.12, 2.12, 2.22, 2.22]}, "by_charge": {"+3": {"is_settled": false, "nearest_atoms_Å": {"O": [1.88, 1.89, 1.91, 1.92, 1.95, 1.96]}, "guest_off_its_site_Å": 0.1, "largest_move_of_a_host_atom_Å": 0.24, "the_cell's_moment_μB": 4, "moment_on_the_guest_μB": 3.13, "highest_filled_orbital": {"eV": 0.07, "percent_on_the_guest": 0}, "lowest_empty_orbital": {"eV": 3.77, "percent_on_the_guest": 0}}, "+2": {"is_settled": false, "nearest_atoms_Å": {"O": [1.89, 1.89, 1.92, 1.92, 1.96, 1.96]}, "guest_off_its_site_Å": 0.1, "largest_move_of_a_host_atom_Å": 0.23, "the_cell's_moment_μB": 3, "moment_on_the_guest_μB": 3.14, "highest_filled_orbital": {"eV": -0.03, "percent_on_the_guest": 0}, "lowest_empty_orbital": {"eV": 4.64, "percent_on_the_guest": 51}}, "+1": {"is_settled": false, "nearest_atoms_Å": {"O": [1.92, 1.92, 2.02, 2.06, 2.1, 2.14]}, "guest_off_its_site_Å": 0.08, "largest_move_of_a_host_atom_Å": 0.2, "the_cell's_moment_μB": 4, "moment_on_the_guest_μB": 3.76, "highest_filled_orbital": {"eV": 0.32, "percent_on_the_guest": 21}, "lowest_empty_orbital": {"eV": 5.46, "percent_on_the_guest": 1}}}}}, "structure": {"host": {"relaxed_in": "r²SCAN", "relaxed_by": "our DFT code", "cell": {"a": 6.133, "c": 8.615}, "sites": [["Zn", "4a", 0, 0.225, 0], ["Zn", "4c", 0.2538, 0.2538, 0.375], ["Sn", "4b", 0.5, 0.2339, 0], ["O", "8d", 0.0103, 0.2554, 0.7561], ["O", "8d", 0.2574, 0.4776, 0.9901]], "starting_structure": "a calculated one from the Alexandria database"}, "defect_in_r²SCAN": {"supercell_vectors_Å": [[6.133, 6.133, -8.615], [6.133, -6.133, -8.615], [-6.133, 6.133, -8.615]], "the_16_nearest_atoms_from_the_guest_by_charge_Å": {"+2, not settled": [["O", -1.39, -1.29, -0.01], ["O", 1.4, -1.29, 0.0], ["O", -0.02, 0.08, 1.93], ["O", 0.02, 0.08, -1.93], ["O", -1.43, 1.37, 0.06], ["O", 1.43, 1.36, -0.06], ["Zn", -1.41, -1.49, 2.2], ["Zn", 1.41, -1.49, -2.2], ["Sn", -1.44, 1.6, 2.18], ["Sn", 1.44, 1.6, -2.18], ["Sn", -3.08, -0.04, -0.01], ["Sn", 3.08, -0.04, 0.0], ["O", -2.88, 0.08, 2.05], ["O", 2.88, 0.08, -2.05], ["Zn", 1.53, -3.06, 1.11], ["Zn", -1.53, -3.06, -1.11]], "+1, not settled": [["O", 0.03, 0.09, -1.97], ["O", -0.03, 0.09, 1.97], ["O", 1.46, -1.33, 0.0], ["O", -1.46, -1.33, 0.0], ["O", 1.49, 1.39, -0.07], ["O", -1.49, 1.39, 0.07], ["Zn", -1.39, -1.48, 2.16], ["Zn", 1.39, -1.48, -2.16], ["Sn", -1.44, 1.6, 2.17], ["Sn", 1.44, 1.6, -2.17], ["Sn", -3.07, -0.05, -0.01], ["Sn", 3.08, -0.05, 0.01], ["O", -2.9, 0.09, 2.06], ["O", 2.9, 0.09, -2.06], ["Zn", 1.54, -3.03, 1.08], ["Zn", -1.54, -3.03, -1.08]]}}}, "notes": {"on all the methods": ["Charges from +3 to +1 were calculated, in a supercell of 112 atoms whose images lie 12.2 Å apart. There, at one mean-value k-point, away from Γ, VASP relaxed 60 defect structures with PBEsol, and then, with r²SCAN, the best at each charge that the defect held. A relaxation stops, often at its first step in the second functional, once it is predicted to gain under 4 meV more in the first or 8 meV in the second (16 after its first step), and that gain is counted. One that runs out of steps may have up to 50 meV left. The size correction (after Kumagai and Oba) uses a static permittivity of 10.9. Each of two sites of Zn had its own search through the charges. The numbers here are for the site Zn1, on which the defect costs least in PBEsol at a charge of +3.", "The levels on the other site are only for information, and are from r²SCAN's energies, counted from HSE06's valence-band top. On Zn2 it costs 1.26 eV more in mid-gap, and has (+3/+2) at 0.75 eV; (+2/+1) at 0.97 eV; (+1/0) at 1.64 eV.", "Only the nearest neighbours are listed, so longer bonds may be left out.", "An element's sites are numbered in the order in which the structure lists them.", "Every value leaves out spin–orbit coupling, which in r²SCAN hardly changes the host's gap.", "The host was relaxed with its symmetry kept. On a coarser k-mesh that both codes took, VASP's gap with the supercell's PAW files differs from our DFT code's in HSE06 by −0.052 eV (−1.6%), and in DD-RSH-CAM by −0.070 eV (−1.5%). The conduction-band bottom is set by our DFT code's gap, so depths below it from VASP's cells would change by as much against VASP's own.", "DD-RSH-CAM's share of exact exchange comes from the electronic permittivity in r²SCAN, and wasn't made self-consistent. Fitted to the screening in the random-phase approximation on r²SCAN's bands, its inverse range is 1.46 Å⁻¹.", "The search can miss a lower structure. In the quickest 59 settled defects of a random sample, twelve further random starting structures at each charge that they held lowered the least energy at some Fermi level by over 0.1 eV in 8, in r²SCAN's first supercell, and by up to 1.3 eV (26% of that gap). This record's search had no such random structures.", "To scale any error here, 0.1 eV is 3.1% of this crystal's gap in HSE06. The tests and other runs of ours that the methods' notes cite mostly used earlier builds of the programs."], "on r²SCAN": ["At a charge of +3 and +1, HSE06's search found another spin lower, by up to 2.46 eV. That may not have been run or counted in r²SCAN, so its energy there may be too high, and a level wrong or missing.", "The band edges are HSE06's, by our DFT code, 3.3 eV apart, with the top placed by VASP. Aligned by the mean electrostatic potential, HSE06's valence-band top lies 0.96 eV below r²SCAN's, and its conduction-band bottom 0.30 eV above r²SCAN's, whose gap is 2.01 eV with the supercell's settings. Unless it is said below, a deep level stays put while those edges move, so its depth changes by that edge's shift.", "The defect's levels aren't settled, since at a charge of +1 a run didn't finish or didn't settle.", "The study goes on without counting those runs of the defect, so none of the numbers below is settled. As the Fermi level rises through the gap, the defect's charge goes from +2 to +1, then 0. (+2/+1) lies 2.43 eV above the valence-band top and 0.84 eV below the conduction-band bottom. (+1/0) isn't settled: at a charge of 0, a further electron may well be held like the one before it, but this method can't show by how much. It isn't known whether the defect can turn negative.", "At a charge of +2, with three unpaired electrons and 95% of the atoms' spin on one Mn, it has 6 O at 1.90 to 1.98 Å, where Zn had 6 O at 2.05 to 2.21 Å. At a charge of +1, with two unpaired electrons and 96% of the atoms' spin on one Mn, it has 6 O at 1.97 to 2.04 Å, where Zn had 6 O at 2.05 to 2.21 Å.", "Formation energy, not settled: −1.16 eV with the Fermi level in mid-gap (−4.43 eV at the valence-band top and 1.25 eV or less at the conduction-band bottom), under the conditions of growth that favour the defect most, with chemical potentials, counted from the elements at 0 K, of −1.30 eV for Mn and −0.48 eV for Zn, in equilibrium with elemental Sn, solid ZnO from the Materials Project, solid SnO₂ from the Materials Project and solid ZnMn₂O₄ from the Materials Project. Where the energy is below zero, the defect would form until it had moved the Fermi level. These energies put the crystal 7 meV per atom above its competing phases of other formulas, which is within the functional's error, so it is taken as level with them, which narrows the chemical potentials' range or fixes them.", "At a charge of +1 the defect can capture a hole from the valence-band top, which frees 2.43 eV. Its luminescence isn't settled, since its levels aren't, so these numbers are only for information. The atoms then move, by 1.3 amu^½ Å in mass-weighted distance, and give 0.64 eV to phonons, so the emission peaks at 1.79 eV. Of that relaxation, 0.28 eV is the correction for the cell's size, mostly for the ions' polarisation beyond it. The motion and its forces are only those within the cell. By the forces that set off that motion, the phonons' mean energy is 63 meV, and so the Huang–Rhys factor is 10. That makes the band 0.47 eV wide at half its height in the cold, and 0.52 eV at 300 K. The two states' parabolas cross 1.3 eV up, which is the classical barrier to capture without light. Any error in HSE06's gap passes into these energies.", "At a charge of +1 at least one starting structure didn't settle, or moved atoms too far out for this cell, and is left out. Where Mn has a partly filled d or f shell, its levels are less sure, since r²SCAN misplaces such a shell.", "The chemical potentials rest on energies at 0 K in r²SCAN, by our DFT code, of the elements, the host and any competing phases, each relaxed within its symmetry and searched for lower magnetic states in small cells. Those phases were picked from lists of known and predicted crystals by earlier calculations and learned potentials' estimates, so one may have been missed. Unmeasured cells that seem to be only the host with a little of the guest weren't counted."], "on HSE06": ["The defect's levels aren't settled, since at a charge of +1 a run didn't finish or didn't settle. The study goes on without counting those runs of the defect, so none of the numbers below is settled.", "Our DFT code then relaxed the perfect cell and five of the defect's structures in HSE06, on the same lattice. The perfect cell's atoms moved by up to 0.02 Å, which gained 0.13 eV, and the defect's structures were given the same moves beforehand. The valence-band top and the gap of 3.31 eV are HSE06's by our DFT code for the crystal's own cell, whose atoms were relaxed likewise, but on a k-mesh and with its symmetry kept. That widened the gap by 0.04 eV.", "At each structure's end our DFT code searched for a lower electronic state, with the net spin free. The atoms were held in that search, so it can miss a state that is lower only once they have moved. At a charge of +3 the state that counts is that search's, with two unpaired electrons, and lies 2.46 eV below the state with no net spin from which the search began, which is part of its gain on relaxing. At a charge of +1 the state that counts is that search's, with four unpaired electrons, and lies 0.65 eV below the state with two unpaired electrons from which the search began, which is part of its gain on relaxing.", "At a charge of +3 the defect was also relaxed from the structure and spin that it has in DD-RSH-CAM, which gave no clearly lower state that it holds tightly.", "As the Fermi level rises through the gap, the defect's charge goes from +3 to +2, then +1, then 0. (+3/+2) lies 0.06 eV above the valence-band top and 3.25 eV below the conduction-band bottom. (+2/+1) lies 1.43 eV above the valence-band top and 1.88 eV below the conduction-band bottom. (+1/0) isn't settled: at a charge of 0, a further electron may well be held like the one before it, but this method can't show by how much. It isn't known whether the defect can turn negative.", "Counting from the valence-band top, the study from r²SCAN's energies, in HSE06's gap of 3.27 eV on r²SCAN's structure, has (+2/+1) at 2.43 eV; (+1/0) not settled.", "At a charge of +3, with two unpaired electrons and 71% of the atoms' spin on one Mn, it has 6 O at 1.89 to 1.97 Å, where Zn had 6 O at 2.05 to 2.21 Å. At a charge of +2, with three unpaired electrons and 95% of the atoms' spin on one Mn, it has 6 O at 1.89 to 1.96 Å, where Zn had 6 O at 2.05 to 2.21 Å. At a charge of +1, with four unpaired electrons and 92% of the atoms' spin on one Mn, it has 6 O at 1.92 to 2.13 Å, where Zn had 6 O at 2.05 to 2.21 Å.", "The defect's own relaxation in HSE06 gained 2.70 eV at +3, 0.03 eV at +2 and 0.67 eV at +1. At a charge of +3 a carrier has a wide orbital, which in so small a cell gains up to 0.10 eV too much by exchange with itself, so it may be bound that much less.", "At a charge of +2 the defect can capture an electron from the conduction-band bottom, which frees 1.88 eV. Its luminescence isn't settled, since its levels aren't, so these numbers are only for information. The atoms then move, by 2.1 amu^½ Å in mass-weighted distance, and give 1.37 eV to phonons, so the emission peaks at 0.52 eV. Of that relaxation, 0.27 eV is the correction for the cell's size, mostly for the ions' polarisation beyond it. The motion and its forces are only those within the cell. By the forces that set off that motion, the phonons' mean energy is 73 meV, and so the Huang–Rhys factor is 19. That makes the band 0.74 eV wide at half its height in the cold, and 0.79 eV at 300 K. The two states' parabolas cross 0.05 eV up, which is the classical barrier to capture without light. Any error in HSE06's gap passes into these energies.", "At a charge of +1 at least one starting structure didn't settle, or moved atoms too far out for this cell, and is left out. Where Mn has a partly filled d or f shell, its levels are less sure, since its starting structures and spins come from semilocal functionals, and a hybrid too can misplace such a shell. That near the valence-band top, and at so high a charge, (+3/+2) may not lie in the gap at all, given the error of the correction for the cell's size.", "These further numbers aren't settled. Another state at a charge of +3 isn't counted, since a carrier is held only weakly or loosely, and a distortion that wasn't calculated might trap it. If it is counted, then by HSE06's own states, at +3, +2 and +1, (+3/+2) lies 0.11 eV above the valence-band top. The energy of so spread a hole depends on the cell. At its one k-point, the perfect crystal's highest filled level lies 0.04 eV below the valence-band top, and the hole gains up to 0.10 eV by exchange with itself."], "on DD-RSH-CAM": ["The defect's levels aren't settled, since at a charge of +1 a run didn't finish or didn't settle. The study goes on without counting those runs of the defect, so none of the numbers below is settled.", "Our DFT code then relaxed the perfect cell and four of the defect's structures in DD-RSH-CAM, on the same lattice. The perfect cell's atoms moved by up to 0.04 Å, which gained 0.55 eV, and the defect's structures were given the same moves beforehand. The valence-band top and the gap of 4.78 eV are DD-RSH-CAM's by our DFT code for the crystal's own cell, whose atoms were relaxed likewise, but on a k-mesh and with its symmetry kept. That widened the gap by 0.08 eV. DD-RSH-CAM's share of exact exchange falls from 100% at short range to 24% at long range, which is the inverse of the crystal's electronic permittivity, and is half way between at 0.3 Å.", "At each structure's end our DFT code searched for a lower electronic state, with the net spin free. The atoms were held in that search, so it can miss a state that is lower only once they have moved. At a charge of +1 the state that counts is that search's, with four unpaired electrons, and lies 1.27 eV below the state with two unpaired electrons from which the search began, which is part of its gain on relaxing.", "As the Fermi level rises through the gap, the defect's charge goes from +3 to +2, then +1, then 0. (+3/+2) lies 1.29 eV above the valence-band top and 3.49 eV below the conduction-band bottom. (+2/+1) lies 1.63 eV above the valence-band top and 3.15 eV below the conduction-band bottom. (+1/0) isn't settled: at a charge of 0, a further electron may well be held like the one before it, but this method can't show by how much. It isn't known whether the defect can turn negative.", "Counting from the valence-band top, the study from r²SCAN's energies, in HSE06's gap of 3.3 eV, has (+2/+1) at 2.43 eV; (+1/0) not settled. That puts (+2/+1) 0.84 eV below HSE06's conduction-band bottom.", "At a charge of +3, with four unpaired electrons and 71% of the atoms' spin on one Mn, it has 6 O at 1.88 to 1.96 Å, where Zn had 6 O at 2.05 to 2.21 Å. At a charge of +2, with three unpaired electrons and 92% of the atoms' spin on one Mn, it has 6 O at 1.89 to 1.96 Å, where Zn had 6 O at 2.05 to 2.21 Å. At a charge of +1, with four unpaired electrons and 94% of the atoms' spin on one Mn, it has 6 O at 1.92 to 2.14 Å, where Zn had 6 O at 2.05 to 2.21 Å.", "The defect's own relaxation in DD-RSH-CAM gained 0.82 eV at +3, 0.05 eV at +2 and 1.30 eV at +1.", "At a charge of +2 the defect can capture an electron from the conduction-band bottom, which frees 3.15 eV. Its luminescence isn't settled, since its levels aren't, so these numbers are only for information. The atoms then move, by 2.2 amu^½ Å in mass-weighted distance, and give 1.42 eV to phonons, so the emission peaks at 1.73 eV. Of that relaxation, 0.29 eV is the correction for the cell's size, mostly for the ions' polarisation beyond it. The motion and its forces are only those within the cell. By the forces that set off that motion, the phonons' mean energy is 75 meV, and so the Huang–Rhys factor is 19. That makes the band 0.77 eV wide at half its height in the cold, and 0.81 eV at 300 K. The two states' parabolas cross 0.53 eV up, which is the classical barrier to capture without light. Any error in DD-RSH-CAM's gap passes into these energies.", "At a charge of +1 at least one starting structure didn't settle, or moved atoms too far out for this cell, and is left out. Where Mn has a partly filled d or f shell, its levels are less sure, since its starting structures and spins come from semilocal functionals, and a hybrid too can misplace such a shell."]}, "run_times": ["HSE06 single point, with a search for lower states, in our DFT code (112 atoms): 18 s on one H100.", "HSE06 relaxation, with a search for lower states, in our DFT code (112 atoms): 21 s on one H200.", "HSE06 band edges of the host in our DFT code (28 atoms): 30 s on 16 vCPUs (AMD EPYC).", "HSE06 relaxation of the host's own cell in our DFT code (28 atoms): 87 s on 8 vCPUs (AMD EPYC).", "HSE06 band edges of the host in our DFT code (28 atoms): 61 s on 8 vCPUs (AMD EPYC).", "HSE06 relaxation, with a search for lower states, in our DFT code, 5 runs (112 atoms): 1,415 to 8,619 s each on 16 vCPUs (AMD EPYC, Intel Xeon).", "DD-RSH-CAM single point, with a search for lower states, in our DFT code, 2 runs (112 atoms): 419 to 1,839 s each on 16 vCPUs (AMD EPYC, Intel Xeon).", "DD-RSH-CAM relaxation, with a search for lower states, in our DFT code, 6 runs (112 atoms): 544 to 21,775 s each on 16 vCPUs (AMD EPYC, Intel Xeon).", "DD-RSH-CAM band edges of the host in our DFT code (28 atoms): 41 s on 16 vCPUs (AMD EPYC).", "DD-RSH-CAM relaxation of the host's own cell in our DFT code (28 atoms): 169 s on 8 vCPUs (Intel Xeon).", "DD-RSH-CAM band edges of the host in our DFT code (28 atoms): 123 s on 8 vCPUs (AMD EPYC).", "HSE06 single point, with a search for lower states, in our DFT code (112 atoms): 2,448 s on 16 vCPUs (Intel Xeon)."]}